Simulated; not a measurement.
{"formula": "BaCN2", "space_group": "R-3m", "property": "lattice thermal conductivity", "of": {"temperature_K": 300}, "method": {"name": "the phonons' Boltzmann equation with three-phonon, four-phonon and isotope scattering, and wave-like tunnelling between branches, on forces from r²SCAN", "program": "The DFT code, phono3py 4.13 and FourPhonon 1.3, with our own scripts for the force constants", "known_error": "In our tests near 300 K, some in PBEsol, crystals that were too anharmonic for this method or had imaginary modes came out at 0.3 to 4 times the measured value."}, "notes": ["The crystal is taken as perfectly ordered, and any mixing of its elements on one kind of site, as in a solid solution, would usually lower the conductivity, and greatly if their masses differ widely.", "Wavevectors q are in the reciprocal axes of the conventional cell.", "The remaining notes are on the crystal's structure and ground state.", "The gap in r²SCAN is typically 20 to 30% too narrow, by our tests."], "caution": "Some of these results are doubtful; see the notes after them.", "structure": {"cell": {"a": 4.304, "c": 15.31}, "sites": [["Ba", "3a", 0, 0, 0], ["C", "3b", 0, 0, 0.5], ["N", "6c", 0, 0, 0.4195]], "relaxed_in": "r²SCAN", "starting_structure": "a calculated one from the Materials Project"}, "values": {"conductivity_W_per_m_K": null}, "ground_state": {"method": "r²SCAN", "program": "dft", "energy_above_hull_meV_per_atom": 10, "magnetic_order": "none"}, "notes_on_the_results": {"notes": ["The conductivity isn't settled, since the calculation gives its phonons a mean width of 15.7% of their frequencies, counting none as over 100%, which is too wide for the method, whose limit is 8%. That width may be the method's error, since the crystal has stiff bonds, with phonons up to 2144 cm⁻¹, and where such bonds swing, as in a molecular ion, this method can overstate four-phonon scattering. Without four-phonon scattering, whose calculated rates are unsure once they are so high, the mean width would be 1.7%. The fitted force constants give no imaginary phonon.", "The solution itself came to 1.46 W/(m K), as a mean over directions. That and the figures below may be far off, and count as no values. In our tests, crystals that were too anharmonic mostly came out at 0.4 to 0.9 times their measured conductivities, but CuI at 4 times. The force constants were fitted to the forces in 108 randomly displaced supercells, with Born charges found by perturbation theory with r²SCAN.", "By direction, the solution came to 1.31 W/(m K) in the plane of a and b, and 1.75 along c.", "The heat capacity is 1.45 MJ/(m³ K). In displacements as large as classical thermal motion's, the cubic forces are 17% of the harmonic ones. The strongest bonds set that figure, which says little of a loosely held atom. Over all the modes, most of which carry little heat, the phonons' widths are on average 15.7% of their frequencies, and would be 1.7% without four-phonon scattering. Four-phonon collisions make 52% of the scattering of those that carry the heat.", "Half of the heat is carried by phonons below 68 cm⁻¹, and nine tenths below 122, in a spectrum that reaches 2144 and whose widest gap runs from 1293 to 1997. Half is carried by free paths of over 3.9 nm, in modes that hold 6.8% of the heat capacity. Half is carried by phonons that are faster than 2.3 km/s, and half by those that live longer than 1.7 ps. These medians follow whichever modes still carry the heat, so more scattering can raise them.", "By frequency, 18% of the heat is carried below 40 cm⁻¹, and from there, in steps of 20 cm⁻¹, the shares are 25, 17, 14, 14, 6, 0 and 2%, with 3% above 180. By branch, counted from the lowest at each wavevector, the first 6 carry 19, 38, 38, 2, 1 and 1%, and the other 6 together 3%.", "These are the 8 modes with the largest shares of the heat on this mesh of 3,375 wavevectors, each with its number of equivalent wavevectors, its frequency, speed and lifetime, and their joint share: branch 3 at q = (1/15, 0, 0), ×6, 26 cm⁻¹, 4.4 km/s, 6.0 ps, 2.0%; branch 3 at q = (0, 0, 1/5), ×2, 22 cm⁻¹, 5.0 km/s, 11 ps, 1.1%; branch 3 at q = (1/15, 0, 1/5), ×6, 29 cm⁻¹, 3.9 km/s, 4.3 ps, 0.9%; branch 3 at q = (1/15, 1/15, 1/5), ×12, 46 cm⁻¹, 4.1 km/s, 2.2 ps, 0.8%; branch 3 at q = (1/15, 1/15, 0), ×6, 45 cm⁻¹, 4.2 km/s, 3.3 ps, 0.7%; branch 3 at q = (0, 1/15, 1/5), ×6, 30 cm⁻¹, 4.0 km/s, 3.1 ps, 0.7%; branch 2 at q = (1/15, 1/5, 2/5), ×12, 45 cm⁻¹, 2.2 km/s, 6.0 ps, 0.5%; branch 3 at q = (2/15, 0, 1/5), ×6, 53 cm⁻¹, 4.2 km/s, 2.8 ps, 0.5%. The modes nearest Γ also stand for the longer waves that the mesh misses, so their shares, and those of the lowest frequencies, depend on the mesh. The four-phonon rates are sampled at random, so the lifetime and share of a mode that is scattered mostly that way can be far off.", "It would be the same with one isotope of each element, and 2% lower by relaxation times, which treat every collision as resisting the flow. Tunnelling between modes gives 27% of it, or 0.40 W/(m K), which is left out of the shares of the heat above. Our own correction for the longest sound waves, which phono3py's mesh samples poorly, gives 2% of the conductivity. In grains of 100 nm, whose walls scatter every phonon, it is 1.40 W/(m K), or 96% as much. That includes 0.40 W/(m K) of tunnelling, which was calculated again with the walls' scattering added to the modes' widths. Of the heat in those grains, tunnelling aside, half is carried below 68 cm⁻¹ and nine tenths below 122, and the lowest three branches carry 94%. With tunnelling, the conductivity within such a grain is 1.25 W/(m K) along a, 1.25 along b and 1.71 along c. Tunnelling isn't calculated again for the mean value with one isotope of each element, but is held at 0.40 W/(m K). No value is given without four-phonon scattering, since it came out over three times as high or unphysical, as can happen where a mode has almost no three-phonon decay on the mesh.", "By the fitted force constants, the lowest optical mode at Γ is 159 cm⁻¹, moving the atoms mostly along c, with 56% of its kinetic energy on N, 23% on Ba and 22% on C; and the lowest mode of the waves that double the cell, at q = (0, 0, 3/2), is 14 cm⁻¹, moving the atoms mostly perpendicular to c, with 80% of its kinetic energy on Ba and 20% on N. Under 40 cm⁻¹ the fit can be off by tens of cm⁻¹, and can hide a weak instability. A mode can be low because its atoms are heavy, so these shares needn't show which atom is held most loosely.", "At 300 K its phonons are strongly damped. Heat then also shifts their frequencies, which is left out, and can change the value by a third or more. The widths and the four-phonon share may be too high, and the conductivity too low, since the crystal has stiff bonds, with phonons up to 2144 cm⁻¹, and where such bonds swing, as in a molecular ion, this method can overstate four-phonon scattering.", "Its harmonic spectrum, by frozen waves, leaves it unsettled whether any mode is imaginary. The lowest came out at 7i cm⁻¹ at q = (0, 0, 3/2).", "The remaining notes are on the crystal's structure and ground state.", "The crystal lies 10 meV per atom above another structure of this formula, one from our own calculations in space group I4/mcm."]}, "run_times": {"this_property": ["Drawing of randomly displaced supercells: 1 s on 4 vCPUs (Intel Xeon).", "r²SCAN single point, 110 runs: from 6 s (16 atoms, 2×2×2 k-mesh) to 21 s (32 atoms, 2×2×2 k-mesh) on 4 vCPUs (AMD EPYC), summing to 22 min.", "r²SCAN single point, 2 runs (32 atoms, 16 k-points): 8 to 10 s each on 16 vCPUs (AMD EPYC).", "r²SCAN DFPT permittivity and Born charges with their ground state (4 atoms, 128 k-points, further k-points of its own for the field's response): 12 s on 4 vCPUs (AMD EPYC).", "phono3py and FourPhonon, phonon Boltzmann transport with three-phonon scattering and randomly sampled four-phonon processes, after a fit of force constants to given forces (4 atoms, 3,375 three-phonon q-points): 3.1 min on 16 vCPUs (AMD EPYC).", "Together these used 2.4 vCPU-hours."]}}